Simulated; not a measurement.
{"formula": "C10H12BrNO3S", "space_group": "P2_1", "property": "refractive index and optical absorption", "method": {"name": "r²SCAN+rVV10 by independent particles, moved to HSE06's gap, without excitons, local fields, phonons or spin–orbit coupling", "program": "dft", "known_error": "In our tests on three crystals of molecules or rare-gas atoms the refractive index was 6 to 9% too high, partly because their relaxed cells are denser than the measured ones."}, "notes": ["Local fields, which are strong in a molecule or a molecular ion, would lower the index most along its bonds, and can halve the birefringence, though they hardly changed a carbonate's.", "The onsets rest on HSE06's gap, which is too narrow in such crystals, and leave out excitons, which lower a real edge and so take back much of that error, or reverse it. In our two tests, that gap lay 0.3 and 0.4 eV above the measured edge of absorption.", "Coordinates of k are in the reciprocal axes of the conventional cell.", "The remaining notes are on the crystal's structure and ground state.", "In a crystal of molecules, the gap in r²SCAN+rVV10 was typically 35 to 45% narrower than by G₀W₀ in our tests."], "values": {"refractive_index_at_long_wavelengths": 1.72, "electronic_permittivity": 2.95, "refractive_index_at_589_nm": 1.75, "refractive_index_at_589_nm_by_polarisation": {"along b": 1.64, "at 29° from a": 1.73, "at 25° from c": 1.87}, "birefringence_at_long_wavelengths": 0.199, "birefringence_at_589_nm": 0.23, "abbe_number": 30, "onset_of_direct_absorption_at_1_per_μm_eV": 4.66, "onset_above_band_gap_eV": 0.06, "onset_of_direct_absorption_at_10_per_μm_eV": 4.76, "direct_absorption_at_589_nm_per_μm": 0, "efficiency_of_an_ideal_solar_cell_0.5_μm_thick_by_direct_absorption_percent": 0.0}, "structure": {"cell": {"a": 6.144, "b": 8.1, "c": 11.365, "beta": 94.37}, "sites": [["C", "2a", 0.0233, 0, 0.0285], ["C", "2a", 0.0319, 0.2207, 0.3025], ["C", "2a", 0.081, 0.3423, 0.4026], ["C", "2a", 0.1225, 0.0113, 0.9228], ["C", "2a", 0.1308, 0.9182, 0.1241], ["C", "2a", 0.3285, 0.9421, 0.9158], ["C", "2a", 0.3378, 0.8513, 0.1163], ["C", "2a", 0.3354, 0.053, 0.3852], ["C", "2a", 0.3702, 0.1802, 0.4827], ["C", "2a", 0.4376, 0.8628, 0.0113], ["H", "2a", -0.0169, 0.3112, 0.4763], ["H", "2a", 0.0397, 0.0714, 0.8468], ["H", "2a", 0.043, 0.4677, 0.3729], ["H", "2a", 0.143, 0.7174, 0.7211], ["H", "2a", 0.1376, 0.5522, 0.9641], ["H", "2a", 0.1175, 0.2575, 0.2252], ["H", "2a", 0.2766, 0.1466, 0.5576], ["H", "2a", 0.3783, 0.9311, 0.4196], ["H", "2a", 0.4205, 0.7896, 0.1913], ["H", "2a", 0.4388, 0.0816, 0.3133], ["H", "2a", 0.4019, 0.3101, 0.9958], ["H", "2a", 0.4566, 0.6851, 0.4876], ["O", "2a", 0.0943, 0.7525, 0.3165], ["O", "2a", 0.2202, 0.4249, 0.7628], ["O", "2a", 0.3067, 0.3409, 0.4423], ["N", "2a", 0.103, 0.0557, 0.3429], ["S", "2a", 0.0111, 0.9014, 0.2601], ["Br", "2a", 0.466, 0.9502, 0.772]], "relaxed_in": "r²SCAN+rVV10", "starting_structure": "a measured one from the Crystallography Open Database"}, "ground_state": {"method": "r²SCAN+rVV10", "program": "dft", "energy_above_hull_meV_per_atom": 282, "magnetic_order": "none"}, "notes_on_the_results": {"notes": ["Every transition is moved up by 0.98 eV, which makes the least direct gap 4.65 eV, as in HSE06. The band gap in HSE06 is 4.60 eV, and without phonons nothing is absorbed between the two.", "The transition across r²SCAN+rVV10's least direct gap, at the zone-boundary point k = (0, 0, 0.5), is weak: its Kane energy 2|p|²/m is 0.06 eV, as a mean over polarisations. The first transition at that point whose mean Kane energy is 1 eV or more lies 0.53 eV higher.", "Some polarisation reaches 1 per μm at 4.65 eV, and at 4.79 eV all of them do, a spread of 0.15 eV. The first polarisation lies along b and the last at 22° from a, 90° apart.", "Up to 12 eV, the mean ε₂, smoothed by 0.1 eV, has 5 peaks, of which the lowest in energy and the most prominent are 1.1 at 4.9 eV, 2.7 at 5.3 eV, 3.1 at 6.0 eV and 4.3 at 9.9 eV.", "The remaining notes are on the crystal's structure and ground state.", "Its volume ends 7% smaller than in the measured structure from which it began. The calculation leaves out thermal and zero-point expansion."]}, "run_times": {"this_property": ["HSE06 single point with band energies (56 atoms, 12 k-points, bands at 8 k-points): 48 s on 16 vCPUs (AMD EPYC).", "r²SCAN+rVV10 single point with independent-particle optics (56 atoms, 36 k-points, 18-point k-mesh for the optics, 224 bands, k·p interpolation between the k-points): 26 s on 16 vCPUs (AMD EPYC).", "r²SCAN+rVV10 single point with independent-particle optics (56 atoms, 36 k-points, 1 k-point for the optics, 85 empty bands): 49 s on 16 vCPUs (AMD EPYC).", "Together these used 33 vCPU-minutes."]}}